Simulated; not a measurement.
{"formula": "Be2GeSiAs4", "space_group": "I-4", "property": "pair of antisites", "of": {"defect": "Ge and Si on each other's sites", "charge": 0}, "method": {"name": "r²SCAN supercell, relaxed in a fixed cell", "program": "dft", "known_error": "It wasn't checked against measurement; in our tests larger cells changed it by up to 0.52 eV, and may change it by more where the two atoms aren't neighbours or leave their sites."}, "notes": ["Two nearby atoms of unlike elements, from among As, Be, Ge and Si, were exchanged in a supercell of 64 atoms that repeats every 10.7 Å, and all atoms were relaxed in the fixed cell.", "Only the neutral defect was calculated, though in a crystal with a gap a charged one may cost less.", "An element's sites are numbered in the order in which the structure lists them."], "structure": {"cell": {"a": 5.367, "c": 10.745}, "sites": [["Be", "2a", 0, 0, 0], ["Be", "2c", 0, 0.5, 0.25], ["Ge", "2b", 0, 0, 0.5], ["Si", "2d", 0, 0.5, 0.75], ["As", "8g", 0.2274, 0.2441, 0.1273]], "relaxed_in": "r²SCAN", "starting_structure": "a calculated one from the Open Quantum Materials Database"}, "values": {"energy_to_exchange_two_nearby_atoms_eV": 0.01}, "ground_state": {"method": "r²SCAN", "program": "dft", "energy_above_hull_meV_per_atom": 0, "magnetic_order": "none"}, "notes_on_the_results": {"notes": ["The cheapest pair is Ge–Si (3.80 Å), whose exchange takes 0.01 eV.", "The mean distance to the atoms that were nearest to each site goes from 2.43 to 2.37 Å with Si on Ge's site (4 As) and from 2.37 to 2.43 Å with Ge on Si's site (4 As).", "The crystal's gap in r²SCAN is 0.87 eV, and the swap leaves no level deep in it, and no free electrons or holes.", "A learned potential (PET-OMat) gave DFT its first guesses, and found no other low minimum by pushing the atoms around this pair, leaving aside any in which it goes back. Also relaxed: Be1–Ge (3.80 Å), 0.87 eV higher; Be2–Ge (3.80 Å), 0.89 eV higher; Be1–Si (3.80 Å), 0.92 eV higher; Be2–Si (3.80 Å), 0.93 eV higher. Further pairs were relaxed only with that potential, which puts As–Ge (2.43 Å), As–Si (2.37 Å), As–Be1 (2.25 Å) and As–Be2 (2.26 Å) higher, though it can misrank them.", "The remaining notes are on the crystal's structure and ground state.", "At its size, the gap in r²SCAN is typically 20 to 40% too narrow, by our tests, and can be under half the real one."]}, "run_times": {"this_property": ["The learned potential PET-OMat, relaxations of a supercell with an antisite pair (64 atoms, 9 defect positions): 32 s on 16 vCPUs (AMD EPYC).", "r²SCAN relaxation in a fixed cell, 6 runs (64 atoms, 16 k-points, 4 steps): 46 to 59 s each on 16 vCPUs (AMD EPYC), summing to 5.3 min.", "r²SCAN single point, 11 runs (64 atoms): from 44 s to 95 s (both of those: 16 k-points, spin-polarised) on 16 vCPUs (AMD EPYC), summing to 13 min.", "r²SCAN single point, 2 runs (8 atoms): 8 s (128 k-points) and 11 s (256 k-points) on 4 vCPUs (AMD EPYC).", "Together these used 5.1 vCPU-hours.", "Its runs, timed or not, include those on the perfect crystal."]}}